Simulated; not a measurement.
{"formula": "AgAu5Zn2", "space_group": "Pbam", "property": "relaxed structure and formation energy", "method": {"name": "r²SCAN", "program": "dft", "known_error": "On alloys and other crystals with few anions or none in our tests, it missed measured formation enthalpies by 0.05 eV per atom and volumes by 1.5% on average. Its competing phases and elements may have used any of our builds. Put on one zero, their energies agreed within 0.13 meV per atom in nine of ten, but about one magnetic run in fifty ended in another state."}, "notes": ["A learned potential took the relaxation's first steps, and DFT finished it. No distortion of lower symmetry was looked for, except any that an order of spins or orbitals brings, so the crystal may be unstable against one.", "The values with spin–orbit coupling rest on a further run, with no atom moved. All the others leave it out.", "The hull is built from a list of measured and predicted phases of these elements, in the same method. Most of those were relaxed by a learned potential and then loosely by DFT, which in a few left the potential's cell as it was.", "In our tests the cohesive energies of 22 transition metals missed by 0.4 eV per atom on average, and a compound carries its elements' errors in proportion.", "The states at the Fermi level are averaged over about 0.1 eV.", "A label such as Au1 counts that element's sites, in the structure's order.", "The formation energy is relative to fcc Ag, fcc Au and hcp Zn.", "Our list of phases has no other structure of this formula, so none was compared."], "structure": {"cell": {"a": 5.693, "b": 11.412, "c": 4.093}, "sites": [["Ag", "2a", 0, 0, 0], ["Au", "2c", 0, 0.5, 0], ["Au", "4g", 0.0045, 0.2492, 0], ["Au", "4h", 0.2427, 0.8787, 0.5], ["Zn", "4h", 0.2427, 0.6282, 0.5]], "relaxed_in": "r²SCAN", "before_relaxation": {"source": "a calculated one from the Alexandria database", "space_group": "Pbam", "cell": {"a": 5.798, "b": 11.633, "c": 4.075}, "sites": [["Ag", "2a", 0, 0, 0], ["Au", "2c", 0, 0.5, 0], ["Au", "4g", 0.0089, 0.2475, 0], ["Au", "4h", 0.2447, 0.8777, 0.5], ["Zn", "4h", 0.2422, 0.6275, 0.5]]}}, "values": {"formation_energy_eV_per_atom": -0.127, "energy_above_hull_meV_per_atom": 29, "cohesive_energy_eV_per_atom": 2.99, "band_gap_eV": 0.0, "states_at_fermi_level_per_eV_per_atom": 0.28, "unenhanced_sommerfeld_coefficient_mJ_per_K2_per_mol_of_atoms": 0.66, "density_g_per_cm3": 15.28, "volume_Å3_per_atom": 16.62, "magnetic_order": "none", "formation_energy_with_spin_orbit_eV_per_atom": -0.135, "band_gap_with_spin_orbit_eV": 0.0, "states_at_fermi_level_with_spin_orbit_per_eV_per_atom": 0.29, "dimensions_of_bonding": 3, "is_polar": false, "nearest_neighbours_Å": {"Ag–Au": 2.83, "Au–Zn": 2.85}, "neighbours": {"Ag": "8 Au (4 at 2.83, 2 at 2.84 and 2 at 2.85 Å) and 4 Zn at 2.91 Å [cuboctahedron]", "Au1": "2 Ag at 2.85 Å, 6 Au (2 at 2.86 and 4 at 2.87 Å) and 4 Zn at 2.87 Å [cuboctahedron]", "Au2": "1 Ag at 2.84 Å, 7 Au at 2.85 to 2.91 Å and 4 Zn (2 at 2.85 and 2 at 2.86 Å) [cuboctahedron]", "Au3": "2 Ag at 2.83 Å, 4 Zn (3 at 2.85 and 1 at 2.86 Å) and 6 Au (2 at 2.87, 2 at 2.88 and 2 at 2.91 Å) [cuboctahedron]", "Zn": "10 Au (5 at 2.85, 3 at 2.86 and 2 at 2.87 Å) and 2 Ag at 2.91 Å [cuboctahedron]"}, "shortest_distances_of_other_pairs_Å": {"Zn–Zn": 3.98}, "lowest_mixture_of_other_formulas": [{"formula": "Au3Zn", "space_group": "Cmce", "share_of_atoms": 0.5, "formation_energy_eV_per_atom": -0.149, "structure_is_from": "the Materials Project"}, {"formula": "AgAu2Zn", "space_group": "P4/mmm", "share_of_atoms": 0.5, "formation_energy_eV_per_atom": -0.162, "structure_is_by_analogy": true}], "energy_above_that_mixture_meV_per_atom": 29}, "notes_on_the_results": {"notes": ["The relaxed crystal is itself among the listed phases, one from Alexandria.", "No lower state came from starting with parallel spins."]}, "run_times": {"relaxation_and_ground_state": ["The learned potential PET-MAD, first guess at the structure, which DFT may not use (16 atoms): 16 s on 4 vCPUs (AMD EPYC).", "r²SCAN single point, 2 runs (16 atoms): 13 s (32 k-points, spin-polarised) and 18 s (150 k-points, light settings) on 4 vCPUs (AMD EPYC).", "r²SCAN single point, 3 runs (16 atoms): from 6 s (150 k-points, spin-polarised, light settings) to 9 s (324 k-points) on 16 vCPUs (AMD EPYC), summing to 23 s.", "r²SCAN relaxation, 2 runs (16 atoms): 9 s (140 k-points, 5 steps) and 23 s (324 k-points, 4 steps) on 16 vCPUs.", "r²SCAN single point with band energies (16 atoms, 180 k-points, bands at 156 k-points): 16 s on 16 vCPUs (AMD EPYC).", "r²SCAN single point with density of states (16 atoms, 64 k-points, 512-point k-mesh for the density of states): 18 s on 16 vCPUs (Intel Xeon).", "r²SCAN+SOC single point with density of states (16 atoms, 64 k-points, 512-point k-mesh for the density of states): 32 s on 16 vCPUs (AMD EPYC).", "Together these used 35 vCPU-minutes."]}}